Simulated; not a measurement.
{"formula": "Pd8Zn2S", "space_group": "Immm", "property": "relaxed structure and formation energy", "method": {"name": "r²SCAN", "program": "dft", "known_error": "On alloys and other crystals with few anions or none in our tests, it missed measured formation enthalpies by 0.05 eV per atom and volumes by 1.5% on average. Its competing phases and elements may have used any of our builds. Put on one zero, their energies agreed within 0.13 meV per atom in nine of ten, but about one magnetic run in fifty ended in another state."}, "notes": ["A learned potential took the relaxation's first steps, and DFT finished it. No distortion of lower symmetry was looked for, except any that an order of spins or orbitals brings, so the crystal may be unstable against one.", "The hull is built from a list of measured and predicted phases of these elements, in the same method. Most of those were relaxed by a learned potential and then loosely by DFT, which in a few left the potential's cell as it was.", "In our tests the cohesive energies of 22 transition metals missed by 0.4 eV per atom on average, and a compound carries its elements' errors in proportion.", "The states at the Fermi level are averaged over about 0.1 eV.", "A label such as Pd1 counts that element's sites, in the structure's order.", "Our list of phases has no other structure of this formula, so none was compared."], "values": {"formation_energy_eV_per_atom": -0.31, "energy_above_hull_meV_per_atom": 51, "cohesive_energy_eV_per_atom": 3.83, "band_gap_eV": 0.0, "states_at_fermi_level_per_eV_per_atom": 0.37, "unenhanced_sommerfeld_coefficient_mJ_per_K2_per_mol_of_atoms": 0.88, "density_g_per_cm3": 10.31, "volume_Å3_per_atom": 14.85, "magnetic_order": "none", "dimensions_of_bonding": 3, "is_polar": false, "nearest_neighbours_Å": {"Pd–S": 2.3, "Pd–Zn": 2.68, "Pd–Pd": 2.69}, "neighbours": {"Pd1": "2 S at 2.64 Å, 8 Pd (1 at 2.72, 4 at 2.85 and 3 at 2.86 Å) and 2 Zn at 2.79 Å", "Pd2": "8 Pd (2 at 2.69, 4 at 2.73 and 2 at 2.86 Å) and 4 Zn (2 at 2.78 and 2 at 2.79 Å) [anticuboctahedron]", "Pd3": "1 S at 2.30 Å, 3 Zn (2 at 2.68 and 1 at 2.76 Å) and 7 Pd at 2.69 to 2.88 Å", "Zn": "12 Pd at 2.68 to 2.79 Å [anticuboctahedron]", "S": "8 Pd (4 at 2.30 and 4 at 2.64 Å) [SPd₈ cube]"}, "shortest_distances_of_other_pairs_Å": {"Zn–Zn": 3.96}, "lowest_mixture_of_other_formulas": [{"formula": "Pd2Zn", "space_group": "Pnma", "share_of_atoms": 0.545, "formation_energy_eV_per_atom": -0.48, "structure_is_from": "the Materials Project"}, {"formula": "Pd4S", "space_group": "P-42_1c", "share_of_atoms": 0.455, "formation_energy_eV_per_atom": -0.218, "structure_is_from": "the Materials Project"}], "energy_above_that_mixture_meV_per_atom": 51}, "structure": {"cell": {"a": 4.436, "b": 5.583, "c": 13.188}, "sites": [["Pd", "4g", 0, 0.2561, 0], ["Pd", "4i", 0, 0, 0.1877], ["Pd", "8l", 0, 0.2422, 0.3637], ["Zn", "4j", 0.5, 0, 0.315], ["S", "2b", 0, 0.5, 0.5]], "relaxed_in": "r²SCAN", "before_relaxation": {"source": "a calculated one from the Alexandria database", "space_group": "Immm", "cell": {"a": 4.481, "b": 5.635, "c": 13.313}, "sites": [["Pd", "4g", 0, 0.2553, 0], ["Pd", "4i", 0, 0, 0.1875], ["Pd", "8l", 0, 0.2423, 0.3642], ["Zn", "4j", 0.5, 0, 0.3147], ["S", "2b", 0, 0.5, 0.5]]}}, "notes_on_the_results": {"notes": ["The formation energy is relative to fcc Pd (ferromagnetic in r²SCAN, unlike the real metal; the moments lower that metal by about 10 meV per Pd atom), hcp Zn and orthorhombic S₈.", "No lower state came from starting with parallel spins."]}, "run_times": {"relaxation_and_ground_state": ["The learned potential PET-MAD, first guess at the structure, which DFT may not use (11 atoms): 11 s on 4 vCPUs (AMD EPYC).", "r²SCAN single point, 5 runs (11 atoms): from 18 s (64 k-points, spin-polarised) to 36 s (540 k-points) on 4 vCPUs (AMD EPYC), summing to 2.1 min.", "r²SCAN relaxation, 2 runs (11 atoms, 5 steps): 10 s (240 k-points) and 25 s (540 k-points) on 16 vCPUs (Intel Xeon).", "r²SCAN single point with band energies (11 atoms, 320 k-points, bands at 233 k-points): 26 s on 16 vCPUs (Intel Xeon).", "Together these used 25 vCPU-minutes."]}}